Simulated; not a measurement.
{"formula": "C18H20Br2N4O6", "space_group": "P-1", "property": "electric field gradients and quadrupole couplings", "method": {"name": "r²SCAN+rVV10", "program": "dft", "known_error": "In our tests on 74 crystals, 83 quadrupole couplings of various elements lay typically 10% from the measured ones, and within 25% four times in five, though small ones can be far off."}, "notes": ["The gradients are for atoms at rest. Vzz is the tensor's principal value of largest size. A coupling is the size of eQVzz/h, for the isotope's tabulated quadrupole moment Q (Stone, IAEA, INDC(NDS)-0833, 2021). A site's number counts its element's sites in the structure's order.", "Our tests had no ²H, and no ¹⁴N in a molecule. Where water or a CH₃, NH₃ or NH₄ group turns, a measured coupling is an average, and can be far smaller.", "The remaining notes are on the crystal's structure and ground state.", "In a crystal of molecules, the gap in r²SCAN+rVV10 was typically 35 to 45% narrower than by G₀W₀ in our tests."], "structure": {"cell": {"a": 4.923, "b": 9.835, "c": 11.162, "alpha": 113.63, "beta": 91.54, "gamma": 92.56}, "sites": [["C", "2i", 0.0281, 0.1281, 0.1937], ["C", "2i", 0.0457, 0.3114, 0.0924], ["C", "2i", 0.0539, 0.569, 0.4923], ["C", "2i", 0.0725, 0.9866, 0.3153], ["C", "2i", 0.1613, 0.0996, 0.7454], ["C", "2i", 0.2087, 0.9554, 0.8722], ["C", "2i", 0.229, 0.4372, 0.0917], ["C", "2i", 0.3011, 0.6426, 0.5795], ["C", "2i", 0.3037, 0.0713, 0.8412], ["H", "2i", 0.0998, 0.3488, 0.4868], ["H", "2i", 0.1073, 0.5445, 0.3916], ["H", "2i", 0.1439, 0.5426, 0.1516], ["H", "2i", 0.1898, 0.9668, 0.39], ["H", "2i", 0.2329, 0.4315, -0.0077], ["H", "2i", 0.3197, 0.2954, 0.2275], ["H", "2i", 0.3122, 0.927, 0.9446], ["H", "2i", 0.4355, 0.436, 0.1285], ["H", "2i", 0.4858, 0.1388, 0.891], ["H", "2i", 0.4415, 0.1875, 0.3707], ["O", "2i", 0.1712, 0.7286, 0.9713], ["O", "2i", 0.3902, 0.7648, 0.5681], ["O", "2i", 0.4078, 0.5946, 0.6541], ["N", "2i", 0.1446, 0.2462, 0.1719], ["N", "2i", 0.1648, 0.0977, 0.2849], ["Br", "2i", 0.2865, 0.2526, 0.6953]], "relaxed_in": "r²SCAN+rVV10", "starting_structure": "a measured one from the Crystallography Open Database"}, "values": {"sites": {"C1": {"Vzz_1e21_V_per_m2": -2.21, "asymmetry": 0.61}, "C2": {"Vzz_1e21_V_per_m2": 3.68, "asymmetry": 0.75}, "C3": {"Vzz_1e21_V_per_m2": 0.77, "asymmetry": 0.51}, "C4": {"Vzz_1e21_V_per_m2": 2.57, "asymmetry": 0.8}, "C5": {"Vzz_1e21_V_per_m2": -3.07, "asymmetry": 0.78}, "C6": {"Vzz_1e21_V_per_m2": 2.39, "asymmetry": 0.46}, "C7": {"Vzz_1e21_V_per_m2": 0.98, "asymmetry": 0.6}, "C8": {"Vzz_1e21_V_per_m2": 4.07, "asymmetry": 0.78}, "C9": {"Vzz_1e21_V_per_m2": 3.64, "asymmetry": 0.21}, "H1": {"Vzz_1e21_V_per_m2": 2.75, "asymmetry": 0.04, "isotope": "2H", "quadrupole_coupling_size_MHz": 0.19, "highest_NQR_line_MHz": 0.144}, "H2": {"Vzz_1e21_V_per_m2": 2.75, "asymmetry": 0.05, "isotope": "2H", "quadrupole_coupling_size_MHz": 0.19, "highest_NQR_line_MHz": 0.145}, "H3": {"Vzz_1e21_V_per_m2": 2.77, "asymmetry": 0.02, "isotope": "2H", "quadrupole_coupling_size_MHz": 0.191, "highest_NQR_line_MHz": 0.145}, "H4": {"Vzz_1e21_V_per_m2": 2.77, "asymmetry": 0.09, "isotope": "2H", "quadrupole_coupling_size_MHz": 0.191, "highest_NQR_line_MHz": 0.147}, "H5": {"Vzz_1e21_V_per_m2": 2.82, "asymmetry": 0.03, "isotope": "2H", "quadrupole_coupling_size_MHz": 0.195, "highest_NQR_line_MHz": 0.148}, "H6": {"Vzz_1e21_V_per_m2": 2.77, "asymmetry": 0.24, "isotope": "2H", "quadrupole_coupling_size_MHz": 0.192, "highest_NQR_line_MHz": 0.155}, "H7": {"Vzz_1e21_V_per_m2": 2.9, "asymmetry": 0.05, "isotope": "2H", "quadrupole_coupling_size_MHz": 0.201, "highest_NQR_line_MHz": 0.153}, "H8": {"Vzz_1e21_V_per_m2": 2.77, "asymmetry": 0.06, "isotope": "2H", "quadrupole_coupling_size_MHz": 0.191, "highest_NQR_line_MHz": 0.146}, "H9": {"Vzz_1e21_V_per_m2": 2.67, "asymmetry": 0.05, "isotope": "2H", "quadrupole_coupling_size_MHz": 0.184, "highest_NQR_line_MHz": 0.141}, "H10": {"Vzz_1e21_V_per_m2": 1.95, "asymmetry": 0.19, "isotope": "2H", "quadrupole_coupling_size_MHz": 0.135, "highest_NQR_line_MHz": 0.107}, "O1": {"Vzz_1e21_V_per_m2": -15.8, "asymmetry": 0.1, "isotope": "17O", "quadrupole_coupling_size_MHz": 9.76, "highest_NQR_line_MHz": 2.92}, "O2": {"Vzz_1e21_V_per_m2": 12.3, "asymmetry": 0.15, "isotope": "17O", "quadrupole_coupling_size_MHz": 7.61, "highest_NQR_line_MHz": 2.27}, "O3": {"Vzz_1e21_V_per_m2": -14.0, "asymmetry": 0.18, "isotope": "17O", "quadrupole_coupling_size_MHz": 8.64, "highest_NQR_line_MHz": 2.57}, "N1": {"Vzz_1e21_V_per_m2": -6.27, "asymmetry": 0.52, "isotope": "14N", "quadrupole_coupling_size_MHz": 3.1, "highest_NQR_line_MHz": 2.73}, "N2": {"Vzz_1e21_V_per_m2": -7.21, "asymmetry": 0.11, "isotope": "14N", "quadrupole_coupling_size_MHz": 3.56, "highest_NQR_line_MHz": 2.77}, "Br": {"Vzz_1e21_V_per_m2": 76.1, "asymmetry": 0.09, "Vzz_axis": "towards a neighbouring C", "isotope": "79Br", "quadrupole_coupling_size_MHz": 568, "highest_NQR_line_MHz": 285}}}, "ground_state": {"method": "r²SCAN+rVV10", "program": "dft", "energy_above_hull_meV_per_atom": 223, "magnetic_order": "none"}, "notes_on_the_results": {"notes": ["By Löwdin's projections, Br's p orbital along the axis of Vzz holds 1.18 electrons, and the two across it 1.94 each on average. These counts move charge from anions to cations, so they compare only between sites with like neighbours, and to about 0.03 electron. In our tests such counts followed large changes of a gradient, but not always those of about 10%.", "The remaining notes are on the crystal's structure and ground state.", "Its volume ends 6% smaller than in the measured structure from which it began. The calculation leaves out thermal and zero-point expansion."]}, "run_times": {"this_property": ["r²SCAN+rVV10 single point with electric field gradients (50 atoms, 84 k-points): 21 s on 16 vCPUs (AMD EPYC).", "r²SCAN+rVV10 single point (50 atoms, 84 k-points): 34 s on 16 vCPUs (AMD EPYC).", "Together these used 15 vCPU-minutes."]}}